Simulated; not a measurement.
{"formula": "SrGeO3", "space_group": "Pm-3m", "property": "relaxed structure and ground state", "method": {"name": "r²SCAN", "program": "VASP 6.6.1", "in_general": "The crystal is relaxed with density functional theory in VASP, a plane-wave PAW code, using r²SCAN, a meta-GGA functional, with spin. DFT starts from a learned potential's guess (PET-MAD or PET-OMat) where that lies near the starting structure, and from the starting structure too where the guess goes far. A few collinear magnetic orders are tried wherever a moment survives, and the relaxation keeps the starting symmetry unless such an order lowers it. All this is at 0 K, for perfectly ordered crystals, without zero-point energy, spin–orbit coupling, a Hubbard U or long-range dispersion forces. VASP gives the energies, forces and stresses, and our own optimiser moves the atoms and the cell, with the stress corrected for the finite cutoff."}, "values": {"volume_Å3_per_atom": 11.03, "density_g_per_cm3": 6.27, "formation_energy_eV_per_atom": -2.435, "cohesive_energy_eV_per_atom": 5.25, "band_gap_eV": 0.87, "least_direct_gap_eV": 1.64, "magnetic_order": "none"}, "structure": {"cell": {"a": 3.806}, "sites": [["Sr", "1a", 0, 0, 0], ["Ge", "1b", 0.5, 0.5, 0.5], ["O", "3c", 0, 0.5, 0.5]], "relaxed_in": "r²SCAN", "starting_structure": "a measured one from the Crystallography Open Database", "before_relaxation": {"space_group": "Pm-3m", "cell": {"a": 3.797}, "sites": [["Sr", "1a", 0, 0, 0], ["Ge", "1b", 0.5, 0.5, 0.5], ["O", "3c", 0, 0.5, 0.5]]}}, "measured": ["Measured at 298 K: a = 3.797 Å (Nakatsuka et al., Journal of Mineralogical and Petrological Sciences 113, 280, 2018; COD 1551299). That crystal was made under high pressure. The relaxed volume is 0.7% larger."], "notes_on_the_results": {"notes": ["Relaxed SrGeO₃: space group Pm-3m, 5 atoms in the primitive cell, 11.03 Å³ per atom, 6.27 g/cm³", "Neighbours: Sr has 12 O at 2.69 Å [SrO₁₂ cuboctahedron]. Ge has 6 O at 1.90 Å [GeO₆ octahedron]. O has 2 Ge at 1.90 Å (180° apart) and 4 Sr at 2.69 Å. The shortest Sr–Ge distance is 3.30 Å, Sr–Sr 3.81 Å and Ge–Ge 3.81 Å.", "Formation energy: −2.435 eV per atom, from fcc Sr (space group Fm-3m, ferromagnetic in r²SCAN, unlike the real metal; the moments lower it by about 8 meV per atom), Ge (space group Fd-3m) and O₂ molecules.", "Magnetism: no moments survive from a start with parallel spins.", "Band gap (r²SCAN): 0.87 eV, indirect, from R to Γ. The least direct gap is 1.64 eV, at Γ."]}, "run_times": {"this_calculation": ["The learned potential PET-MAD, first guess at the structure, which DFT may not use (5 atoms): 11 s on 4 vCPUs (Intel Xeon).", "VASP, r²SCAN single point, 2 runs (5 atoms): 24 s (500 k-points) and 27 s (5×5×5 k-mesh, spin-polarised, light settings) on 4 vCPUs (Intel Xeon).", "The learned potential PET-OMat, finite-difference Hessian to precondition DFT's relaxation (5 atoms): 8 s on 4 vCPUs (AMD EPYC).", "VASP, r²SCAN relaxation (5 atoms, 5×5×5 k-mesh, 1 step): 18 s on 4 vCPUs (Intel Xeon).", "VASP, r²SCAN single point with band energies (5 atoms, 500 k-points, bands at 90 k-points): 50 s on 4 vCPUs (Intel Xeon).", "Together these used 9.2 vCPU-minutes."]}}